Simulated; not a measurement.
{"formula": "NbFeCoIr", "space_group": "Pmmm", "property": "Bader charges", "method": {"name": "r²SCAN, with Bader's analysis of the density", "program": "our DFT code", "known_error": "In our tests on over 100 crystals, our DFT code's and VASP's mean charges of an element differed by 0.01 e in the median, and by about 0.3 e at most, in perchlorates, where our DFT code's match a calculation with all the electrons."}, "notes": ["A Bader charge is not an oxidation state: in a salt it's usually smaller, and in an alloy it also counts how the atoms share the space.", "Our own script averages the atoms' charges, and gives any maximum of the density on a bond between two like atoms of a non-metal or metalloid to those atoms.", "Electrons between the atoms, as in an electride, count as an atom's unless the density has a maximum there.", "The values leave out spin–orbit coupling.", "The remaining notes are on the crystal's structure and ground state.", "r²SCAN puts the magnetic metals Cr, Fe and Co too low in energy beside many of their compounds, so one that has been made can seem unstable, most of all where that element is among its competing phases.", "r²SCAN can give a metal moments that are too large, or that the real one lacks, and can choose the wrong order."], "structure": {"cell": {"a": 3.812, "b": 3.667, "c": 3.853}, "sites": [["Nb", "1a", 0, 0, 0], ["Fe", "1d", 0.5, 0, 0.5], ["Co", "1f", 0.5, 0.5, 0], ["Ir", "1g", 0, 0.5, 0.5]], "relaxed_in": "r²SCAN", "starting_structure": "a calculated one from the Alexandria database"}, "values": {"mean_charges_e": {"Nb": 1.32, "Fe": 0.21, "Co": -0.23, "Ir": -1.3}, "mean_basin_volumes_Å3": {"Nb": 12.1, "Fe": 11.1, "Co": 11.9, "Ir": 18.7}}, "ground_state": {"method": "r²SCAN", "program": "our DFT code", "energy_above_hull_meV_per_atom": 191, "magnetic_order": "ferromagnetic"}, "run_times": {"this_property": ["Our DFT code, r²SCAN single point with Bader charges (4 atoms, 3,744 k-points, spin-polarised): 46 s on 16 vCPUs (AMD EPYC)."]}}